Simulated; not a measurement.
{"formula": "Ti4N3", "space_group": "R-3m", "property": "relaxed structure and formation energy", "method": {"name": "r²SCAN", "program": "dft", "known_error": "On compounds other than oxides and halides in our tests, it missed measured formation enthalpies by 0.06 eV per atom and volumes by 1.6% on average. Its competing phases and elements may have used any of our builds. Put on one zero, their energies agreed within 0.13 meV per atom in nine of ten, but about one magnetic run in fifty ended in another state."}, "notes": ["A learned potential took the relaxation's first steps, and DFT finished it. No distortion of lower symmetry was looked for, except any that an order of spins or orbitals brings, so the crystal may be unstable against one.", "The hull is built from a list of measured and predicted phases of these elements, in the same method. Most of those were relaxed by a learned potential and then loosely by DFT, which in a few left the potential's cell as it was.", "In our tests the cohesive energies of 22 transition metals missed by 0.4 eV per atom on average, and a compound carries its elements' errors in proportion.", "The states at the Fermi level are averaged over about 0.1 eV.", "A label such as Ti1 counts that element's sites, in the structure's order.", "The formation energy is relative to ω-Ti (lower in r²SCAN than its usual form) and N₂ molecules."], "values": {"formation_energy_eV_per_atom": -1.748, "energy_above_hull_meV_per_atom": 21, "cohesive_energy_eV_per_atom": 6.48, "band_gap_eV": 0.0, "states_at_fermi_level_per_eV_per_atom": 0.5, "unenhanced_sommerfeld_coefficient_mJ_per_K2_per_mol_of_atoms": 1.17, "density_g_per_cm3": 5.19, "volume_Å3_per_atom": 10.67, "magnetic_order": "none", "dimensions_of_bonding": 3, "is_polar": false, "nearest_neighbours_Å": {"Ti–N": 2.08}, "neighbours": {"Ti1": "3 N at 2.08 Å and 12 Ti (3 at 2.93, 3 at 2.96 and 6 at 2.99 Å)", "Ti2": "6 N (3 at 2.11 and 3 at 2.13 Å) and 12 Ti (3 at 2.93, 6 at 2.99 and 3 at 3.03 Å) [TiN₆ octahedron]", "N1": "6 Ti at 2.13 Å", "N2": "6 Ti (3 at 2.08 and 3 at 2.11 Å)"}, "lowest_mixture_of_other_formulas": [{"formula": "Ti6N5", "space_group": "C2/m", "share_of_atoms": 0.786, "formation_energy_eV_per_atom": -1.854, "structure_is_from": "Alexandria"}, {"formula": "Ti2N", "space_group": "P4_2/mnm", "share_of_atoms": 0.214, "formation_energy_eV_per_atom": -1.458, "structure_is_from": "the Materials Project"}], "energy_above_that_mixture_meV_per_atom": 21}, "structure": {"cell": {"a": 2.992, "c": 28.904}, "sites": [["Ti", "6c", 0, 0, 0.1251], ["Ti", "6c", 0, 0, 0.2903], ["N", "3a", 0, 0, 0], ["N", "6c", 0, 0, 0.4183]], "relaxed_in": "r²SCAN", "before_relaxation": {"source": "a calculated one, made by putting other elements into a structure from the Materials Project or the Crystallography Open Database and relaxing it with the learned potential PET-OMat", "space_group": "R-3m", "cell": {"a": 3.005, "c": 29.109}, "sites": [["Ti", "6c", 0, 0, 0.1244], ["Ti", "6c", 0, 0, 0.2904], ["N", "3a", 0, 0, 0], ["N", "6c", 0, 0, 0.4185]]}}, "notes_on_the_results": {"notes": ["Through its 3 N, Ti1 shares edges with 3 Ti, and corners with 9 Ti (Ti–N–Ti 92 to 179°). Through its 6 N, Ti2 shares edges with 12 Ti, and corners with 6 Ti (Ti–N–Ti 179 to 180°).", "Another structure of this formula, one from Alexandria in space group Cmmm, lies 7 meV per atom below the crystal. That structure has a formation energy of −1.755 eV per atom and 10.7 Å³ per atom, and is listed with 7 atoms in its primitive cell. On its own mesh of k-points, that structure's gap is zero in r²SCAN.", "No lower state came from starting with parallel spins."]}, "run_times": {"relaxation_and_ground_state": ["The learned potential PET-MAD, first guess at the structure, which DFT may not use (7 atoms): 13 s on 4 vCPUs (Intel Xeon).", "r²SCAN single point, 5 runs (7 atoms): from 3 s (432 k-points, light settings) to 17 s (432 k-points, spin-polarised, light settings) on 4 vCPUs, summing to 41 s.", "r²SCAN relaxation (7 atoms, 675 k-points, 6 steps): 13 s on 4 vCPUs (Intel Xeon Platinum 8259CL).", "r²SCAN single point with band energies (7 atoms, 675 k-points, bands at 315 k-points): 15 s on 4 vCPUs (Intel Xeon 6975P-C).", "Together these used 5.5 vCPU-minutes."]}}